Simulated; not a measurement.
{"formula": "Ag2PdGaF6", "space_group": "P-1", "property": "electric field gradients and quadrupole couplings", "method": {"name": "r²SCAN", "program": "dft", "known_error": "In our tests on 74 crystals, none a known magnet or with a U, 83 quadrupole couplings lay typically 10% from the measured ones, but small ones can be far off, and in four salts with nearly degenerate d orbitals Fe's Mössbauer splittings were mostly 1.6 to 3 times too large."}, "notes": ["The gradients are for atoms at rest. Vzz is the tensor's principal value of largest size. A coupling is the size of eQVzz/h, for the isotope's tabulated quadrupole moment Q (Stone, IAEA, INDC(NDS)-0833, 2021). A site's number counts its element's sites in the structure's order.", "The gradients are those of the magnetic state, whose order, uneven filling of the orbitals or slight distortion can give a site a gradient or an asymmetry that the structure's symmetry forbids. Where it makes a site's atoms differ, the largest is given. An NQR line leaves out the hyperfine field of that order, which would split it.", "The remaining notes are on the crystal's structure and ground state.", "r²SCAN can choose the wrong magnetic order, or give one to a crystal that really has none."], "caution": "Some of these results are doubtful; see the notes after them.", "structure": {"cell": {"a": 5.138, "b": 5.361, "c": 5.545, "alpha": 64.87, "beta": 74.03, "gamma": 88.67}, "sites": [["Ag", "2i", 0.1949, 0.8107, 0.4803], ["Pd", "1a", 0, 0, 0], ["Ga", "1e", 0.5, 0.5, 0], ["F", "2i", 0.2326, 0.3816, 0.8838], ["F", "2i", 0.2489, 0.4284, 0.3418], ["F", "2i", 0.4019, 0.8714, 0.8316]], "relaxed_in": "r²SCAN", "starting_structure": "a calculated one from the Alexandria database"}, "values": {"sites": {"Ag": {"Vzz_1e21_V_per_m2": -4.83, "asymmetry": 0.66}, "Pd": {"Vzz_1e21_V_per_m2": null}, "Ga": {"Vzz_1e21_V_per_m2": -3.73, "asymmetry": 0.82, "Vzz_axis": "towards a neighbouring F", "isotope": "69Ga", "quadrupole_coupling_size_MHz": 15.4, "highest_NQR_line_MHz": 8.54}, "F1": {"Vzz_1e21_V_per_m2": 10.8, "asymmetry": 0.73}, "F2": {"Vzz_1e21_V_per_m2": 8.46, "asymmetry": 0.66}, "F3": {"Vzz_1e21_V_per_m2": -6.44, "asymmetry": 1.0}}}, "ground_state": {"method": "r²SCAN", "program": "dft", "energy_above_hull_meV_per_atom": 59, "magnetic_order": "antiferromagnetic"}, "notes_on_the_results": {"notes": ["In 10²¹ V/m², Vzz comes out as −8.37 (asymmetry 0.25) at Pd. That isn't given as a value, since it's what is left of large parts that cancel, on which our codes have disagreed.", "By Löwdin's projections, Ga's p orbital along the axis of Vzz holds 0.39 electrons, and the two across it 0.38 each on average. These counts move charge from anions to cations, so they compare only between sites with like neighbours, and to about 0.03 electron. In our tests an imbalance of under 0.2 electron followed the gradient poorly.", "Where the asymmetry is near 1, Vzz's sign and axis say little.", "The remaining notes are on the crystal's structure and ground state.", "Without a U, the gap in r²SCAN of a compound with moments on an open d shell can be several times too narrow."]}, "run_times": {"this_property": ["r²SCAN single point with electric field gradients (20 atoms, 168 k-points, spin-polarised): 67 s on 16 vCPUs (AMD EPYC).", "r²SCAN single point (20 atoms, 168 k-points, spin-polarised): 79 s on 16 vCPUs (AMD EPYC).", "Together these used 39 vCPU-minutes."]}}